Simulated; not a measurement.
{"material": "amorphous SiO₂/largely crystalline HfO₂ with an oxide layer of Ac, at 3.6×10¹⁴ cations/cm²", "family": "thinner and thicker dipole layers between amorphous silica and largely crystalline hafnia", "design": {"dopant": "Ac", "codopant": null, "share": 50, "cations": 4}, "added_cations_1e14_per_cm2": {"Ac": 3.63}, "method": "Learned potentials made this structure. NEP89 quenched the two films, and PET-MAD relaxed them, and then, with every mass set to 25 u, melted the middle of the stack at 5000 K, held it at 3200 K for 4.5 ps, cooled it to 1400 K in 9 ps and then to 100 K, and relaxed it. r²SCAN at 500 eV (PAW, Γ point, dipole correction) then relaxed it for up to 12 steps, towards 0.12 eV/Å. Atoms tagged 0 stayed where the potentials put them, and those tagged 2 moved as one body. The undoped stacks' and crystalline oxides' values were calculated beforehand in the DFT code, with the same PAW files. A threshold shift is the vacuum step of a blank, which is the same stack with a layer of HfO₂, less this stack's. The blank's layer has as many cations as this one. What HSE06 adds to the blank is taken from a blank with eight. No cell was tested for whether bonds still join the silica to the hafnia.", "check_against_measurements": "At this dose the method failed its check. With La, Al and Y, mean shifts from the blank were 0.165 V off, where predicting no shift gives 0.166, though the three came out in the measured order. From the stack with no layer, which wasn't the check's zero, they were 0.05 V off. The measured values were interpolated or scaled from other doses, and the other elements and quantities are unchecked at this one. No measured shift was compared for Ac.", "limits": "There is no silicon channel, gate metal or fixed charge, and the layer was put at the interface by hand. The potentials have no explicit long-range electrostatics. PET-MAD's energies favour large dipoles more than r²SCAN's do, so it probably exaggerates differences between layers. The slab's free faces can set its gap. The melt's height is fixed by an assumed volume for each oxide, which the added thickness mostly repeats.", "note": "This is one small glass. Its step scatters from glass to glass by 0.6 to 1.2 V, depending on the layer, so only the mean of many is a prediction. A state's shares are as the DFT code divides it among the atoms, and another division would give other shares.", "zero_of_the_shifts": "The blank only adds HfO₂ to HfO₂, which should shift nothing, yet its vacuum step lies 0.21 ± 0.05 V from that of the stack with no layer, for an unknown cause. So the zero of these shifts is unsure by about that much, and those from the blank were mostly more negative than the measured ones.", "threshold_shift_of_all_cells_V": {"mean": -0.321, "standard_error": 0.074, "cells": 128, "mean_from_the_stack_with_no_layer": -0.108}, "r2SCAN": {"vacuum_step_hafnia_less_silica_eV": -0.734, "slab_gap_eV": 4.312, "highest_filled_state_shares": {"O": 0.95, "Si": 0.0, "Hf": 0.04, "Ac": 0.0}, "lowest_empty_state_shares": {"O": 0.55, "Si": 0.03, "Hf": 0.2, "Ac": 0.22}, "threshold_shift_V": -0.809, "largest_force_left_eV_per_angstrom": 0.055, "dopants": {"Ac": {"effective_coordination_number": 5.64, "oxygen_bond_angstrom": 2.525, "share_of_its_oxygens_on_Si": 0.53, "share_of_its_oxygens_on_Hf": 0.58}}, "Si_O_Si_bridges": 44, "oxygens_on_one_Si": 9, "O_O_bonds": 0}, "structure_from_the_learned_potentials": {"cell_angstrom": [10.5, 10.5, 28.0], "elements": "O Si Si Si O O O Si O O O O O O O Si O O Si Si O O Si O O Si O O Si O Si O Si O Si O O O Si O O O O O Si Si O O O Si O O O O Si O O Si O O O O O Si O Si O Si Si Si O O O O O Hf O Hf O O Hf Hf Hf Hf Hf O O O Hf O O O O Hf O Hf O O O O O O O O O O O O O Hf O Hf Hf O Hf Hf O O O O Hf Hf O O O Hf O O Hf O Hf Hf Hf O O O Hf O O O O Hf O O O O Ac O Ac Ac O O Ac O", "tags": "1110101001101010110001001000111010000111111011110110101010000101001110101111211111112121212222212212122212221221222111112111222111222211221221211111111111", "positions_angstrom": [[4.672, 8.956, 13.25], [6.945, 9.448, 10.37], [4.097, 8.381, 14.695], [6.634, 8.382, 7.379], [5.797, 0.909, 13.302], [3.826, 2.789, 8.694], [7.434, 8.197, 11.263], [9.465, 2.589, 8.146], [0.504, 2.255, 7.682], [8.895, 6.378, 12.495], [1.874, 7.498, 9.863], [0.215, 10.23, 7.64], [5.571, 10.02, 10.999], [9.564, 5.928, 5.959], [8.067, 0.119, 10.439], [0.152, 10.073, 6.005], [2.667, 2.777, 11.157], [6.788, 2.429, 9.86], [8.408, 1.641, 5.71], [4.251, 2.934, 7.154], [5.741, 6.997, 7.38], [2.7, 7.492, 14.34], [5.97, 5.375, 7.301], [7.142, 5.053, 6.238], [7.487, 4.733, 11.016], [5.689, 0.572, 5.972], [8.088, 7.968, 6.835], [10.138, 7.206, 8.27], [2.079, 1.22, 11.329], [2.594, 6.062, 12.108], [6.41, 3.98, 10.104], [8.391, 1.663, 7.344], [3.575, 3.596, 10.066], [6.766, 9.087, 8.821], [2.854, 0.858, 6.017], [1.548, 0.157, 5.345], [4.211, 0.313, 5.302], [1.473, 0.786, 9.885], [0.238, 7.204, 9.743], [7.748, 4.175, 13.558], [4.96, 3.929, 10.836], [9.211, 8.937, 13.163], [2.884, 4.998, 9.713], [4.683, 4.481, 6.855], [8.88, 7.941, 11.976], [2.652, 5.976, 13.739], [3.942, 5.049, 14.157], [9.337, 2.293, 9.758], [3.076, 2.492, 6.092], [8.044, 1.717, 10.593], [0.428, 5.7, 10.428], [6.43, 4.784, 8.737], [9.936, 8.152, 10.751], [9.149, 4.119, 7.75], [7.584, 5.412, 12.465], [2.651, 0.53, 7.628], [5.81, 4.976, 16.827], [9.586, 7.378, 6.736], [9.504, 0.503, 5.311], [8.792, 3.213, 5.311], [6.974, 1.133, 5.121], [3.419, 0.511, 12.027], [6.045, 9.573, 6.466], [4.886, 10.334, 12.427], [5.433, 1.809, 7.008], [8.686, 4.574, 6.256], [1.035, 1.29, 12.544], [6.959, 2.208, 13.603], [2.037, 6.032, 10.605], [1.196, 0.878, 8.261], [7.884, 2.035, 12.188], [10.424, 8.464, 5.839], [8.516, 7.967, 19.148], [3.029, 2.537, 16.982], [9.955, 2.828, 17.2], [8.5, 6.726, 17.332], [10.136, 1.31, 21.064], [3.171, 3.967, 18.696], [4.896, 7.932, 19.232], [4.84, 2.72, 19.147], [6.453, 3.981, 18.672], [10.068, 4.132, 18.801], [10.166, 9.323, 18.685], [6.7, 9.228, 18.708], [6.636, 5.089, 22.452], [3.004, 5.385, 17.182], [4.888, 9.041, 22.817], [10.32, 5.43, 17.074], [4.888, 7.673, 21.346], [3.9, 9.742, 15.544], [3.132, 3.838, 20.867], [6.636, 6.556, 21.058], [10.14, 3.838, 20.87], [10.136, 5.087, 22.455], [3.134, 1.309, 21.061], [8.39, 1.369, 17.669], [4.884, 3.792, 22.817], [1.389, 9.037, 22.818], [10.208, 7.951, 17.165], [10.135, 6.557, 21.062], [4.804, 5.246, 19.058], [1.388, 3.791, 22.829], [1.386, 0.98, 22.879], [8.386, 0.984, 22.878], [1.316, 2.702, 19.078], [8.383, 6.235, 22.876], [6.643, 3.836, 20.869], [4.887, 0.982, 22.871], [6.666, 7.632, 17.441], [4.887, 2.423, 21.346], [6.644, 9.086, 20.863], [1.197, 1.634, 17.295], [1.386, 7.672, 21.344], [1.385, 6.234, 22.876], [8.387, 7.674, 21.344], [1.424, 6.622, 17.693], [8.433, 2.714, 19.268], [1.348, 5.226, 19.119], [8.246, 5.19, 18.611], [1.619, 10.459, 18.401], [10.136, 10.334, 22.45], [3.226, 9.267, 18.809], [4.86, 10.349, 18.499], [1.318, 7.988, 19.244], [3.138, 6.558, 21.062], [6.639, 10.338, 22.448], [10.138, 9.087, 20.862], [8.477, 10.472, 19.118], [6.006, 5.231, 14.794], [3.067, 7.887, 17.37], [1.386, 2.425, 21.353], [8.388, 2.427, 21.351], [3.136, 10.334, 22.448], [8.392, 3.792, 22.828], [6.88, 2.631, 17.225], [7.987, 5.854, 15.589], [3.135, 5.086, 22.453], [6.64, 1.308, 21.059], [7.073, 10.412, 17.043], [4.888, 6.234, 22.879], [8.39, 9.041, 22.82], [4.769, 6.638, 17.523], [3.136, 9.086, 20.861], [10.039, 0.249, 16.97], [8.107, 1.75, 14.7], [6.298, 6.16, 13.033], [10.001, 0.262, 14.232], [1.443, 4.948, 14.185], [2.899, 2.856, 14.07], [9.707, 4.22, 15.041], [5.724, 3.096, 14.369], [1.06, 1.94, 15.248], [5.118, 1.128, 16.469], [5.02, 7.185, 15.39]]}, "structure_after_r2SCAN": {"cell_angstrom": [10.5, 10.5, 28.0], "elements": "O Si Si Si O O O Si O O O O O O O Si O O Si Si O O Si O O Si O O Si O Si O Si O Si O O O Si O O O O O Si Si O O O Si O O O O Si O O Si O O O O O Si O Si O Si Si Si O O O O O Hf O Hf O O Hf Hf Hf Hf Hf O O O Hf O O O O Hf O Hf O O O O O O O O O O O O O Hf O Hf Hf O Hf Hf O O O O Hf Hf O O O Hf O O Hf O Hf Hf Hf O O O Hf O O O O Hf O O O O Ac O Ac Ac O O Ac O", "tags": "1110101001101010110001001000111010000111111011110110101010000101001110101111211111112121212222212212122212221221222111112111222111222211221221211111111111", "positions_angstrom": [[4.698, 9.245, 13.109], [7.011, 9.529, 10.342], [3.945, 8.721, 14.481], [6.634, 8.382, 7.379], [5.776, 1.238, 13.188], [3.826, 2.789, 8.694], [7.481, 8.298, 11.268], [9.465, 2.589, 8.146], [0.504, 2.255, 7.682], [8.869, 6.418, 12.479], [1.905, 7.642, 9.684], [0.215, 10.23, 7.64], [5.685, 10.231, 10.926], [9.564, 5.928, 5.959], [8.182, 0.158, 10.368], [0.152, 10.073, 6.005], [2.545, 2.988, 11.012], [6.819, 2.434, 9.949], [8.408, 1.641, 5.71], [4.251, 2.934, 7.154], [5.741, 6.997, 7.38], [2.591, 7.83, 14.039], [5.97, 5.375, 7.301], [7.142, 5.053, 6.238], [7.539, 4.8, 10.908], [5.689, 0.572, 5.972], [8.088, 7.968, 6.835], [10.138, 7.206, 8.27], [2.09, 1.388, 11.243], [2.804, 6.306, 11.888], [6.426, 3.987, 10.102], [8.391, 1.663, 7.344], [3.59, 3.712, 9.994], [6.766, 9.087, 8.821], [2.854, 0.858, 6.017], [1.548, 0.157, 5.345], [4.211, 0.313, 5.302], [1.453, 0.827, 9.864], [0.284, 7.271, 9.718], [7.7, 4.194, 13.364], [4.967, 3.953, 10.817], [9.266, 8.969, 13.194], [3.057, 5.161, 9.538], [4.683, 4.481, 6.855], [8.918, 8.006, 11.996], [2.593, 6.295, 13.508], [3.806, 5.367, 14.071], [9.368, 2.357, 9.76], [3.076, 2.492, 6.092], [8.12, 1.746, 10.633], [0.596, 5.781, 10.373], [6.43, 4.784, 8.737], [9.984, 8.167, 10.768], [9.149, 4.119, 7.75], [7.535, 5.492, 12.348], [2.651, 0.53, 7.628], [5.608, 5.37, 16.683], [9.586, 7.378, 6.736], [9.504, 0.503, 5.311], [8.792, 3.213, 5.311], [6.974, 1.133, 5.121], [3.499, 0.776, 11.829], [6.045, 9.573, 6.466], [4.938, 10.622, 12.302], [5.433, 1.809, 7.008], [8.686, 4.574, 6.256], [1.09, 1.444, 12.479], [6.933, 2.548, 13.585], [2.194, 6.198, 10.421], [1.196, 0.878, 8.261], [8.053, 2.003, 12.247], [10.424, 8.464, 5.839], [8.284, 8.39, 18.907], [2.787, 2.94, 16.758], [9.735, 3.249, 16.99], [8.255, 7.123, 17.08], [9.895, 1.748, 20.826], [2.937, 4.368, 18.47], [4.656, 8.346, 19.008], [4.587, 3.138, 18.94], [6.225, 4.374, 18.468], [9.812, 4.55, 18.572], [9.926, 9.745, 18.428], [6.478, 9.646, 18.463], [6.395, 5.527, 22.214], [2.769, 5.793, 16.977], [4.646, 9.479, 22.579], [10.089, 5.848, 16.862], [4.646, 8.111, 21.108], [3.632, 10.09, 15.269], [2.89, 4.276, 20.629], [6.394, 6.995, 20.82], [9.898, 4.276, 20.632], [9.894, 5.525, 22.217], [2.892, 1.747, 20.823], [8.151, 1.783, 17.347], [4.642, 4.23, 22.579], [1.147, 9.476, 22.58], [9.964, 8.353, 16.936], [9.894, 6.995, 20.824], [4.559, 5.662, 18.866], [1.146, 4.229, 22.591], [1.144, 1.418, 22.641], [8.144, 1.422, 22.64], [1.08, 3.117, 18.857], [8.141, 6.674, 22.638], [6.402, 4.274, 20.631], [4.646, 1.42, 22.633], [6.432, 8.03, 17.222], [4.645, 2.861, 21.108], [6.402, 9.524, 20.625], [0.964, 2.059, 17.077], [1.144, 8.11, 21.106], [1.143, 6.672, 22.638], [8.145, 8.113, 21.106], [1.19, 7.032, 17.491], [8.199, 3.13, 19.019], [1.105, 5.649, 18.909], [8.007, 5.615, 18.388], [1.4, 10.876, 18.16], [9.894, 10.772, 22.212], [2.992, 9.685, 18.573], [4.631, 10.745, 18.264], [1.085, 8.421, 19.011], [2.896, 6.996, 20.824], [6.397, 10.776, 22.21], [9.897, 9.525, 20.624], [8.253, 10.909, 18.841], [5.797, 5.577, 14.682], [2.842, 8.292, 17.144], [1.144, 2.863, 21.115], [8.146, 2.865, 21.113], [2.894, 10.772, 22.21], [8.15, 4.23, 22.59], [6.59, 2.998, 17.055], [7.76, 6.187, 15.352], [2.893, 5.525, 22.215], [6.398, 1.747, 20.821], [6.843, 10.77, 16.798], [4.646, 6.672, 22.641], [8.148, 9.479, 22.582], [4.534, 7.042, 17.347], [2.894, 9.524, 20.624], [9.843, 0.651, 16.728], [7.942, 2.049, 14.794], [6.216, 6.228, 12.81], [9.814, 0.566, 14.042], [1.326, 5.324, 13.851], [2.724, 3.162, 13.884], [9.668, 4.611, 14.82], [5.614, 3.418, 14.278], [0.782, 2.421, 15.026], [4.899, 1.497, 16.214], [4.848, 7.535, 15.203]]}, "run_times": ["melt and quench of 2 cells with the learned potential PET-MAD, 64 runs (154 atoms): 1,925 to 4,629 s each on 4 vCPUs (AMD EPYC, Intel Xeon).", "r²SCAN relaxation, 128 runs (154 atoms): 229 to 1,231 s each on 16 vCPUs (AMD EPYC, Intel Xeon).", "HSE06 single point, 4 runs (154 atoms): 626 to 1,275 s each on 16 vCPUs (AMD EPYC)."]}